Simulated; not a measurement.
{"series": "Guests making the same hops into vacancies of amorphous Ti₄₂C₁₇N₄₁, in which only the guest changes", "guest": "Sb", "host": "amorphous Ti₄₂C₁₇N₄₁", "what": "One Sb atom on a site of Ti, hopping into a vacancy of that site's element beside it. A real glass needn't diffuse by vacancies, which can close up, above all when it's warm.", "method": "Plane-wave PAW DFT in our DFT code, in neutral cells at the host's own lattice, with a Gaussian smearing of 0.1 eV and no vibrational terms. r²SCAN relaxed the atoms to about 0.025 eV/Å, and ran climbing-image elastic bands to 0.06, at the one k-point (¼, ¼, ¼) and without the program's default test that a top has only one unstable direction. Its energies are single points with a search for lower electronic states, on a shifted 2×2×2 mesh, with a smooth cutoff centred on 510 eV, and are extrapolated to no smearing. PBEsol and RPBE have the same structures, scaled to the host's volume in that functional, with no relaxation or search of their own, so a very low barrier can come out negative. They start from r²SCAN's state, or for a foreign guest from V to Ni afresh, with a moment on it.", "search": "The learned potential PET-MAD-S 1.6 tried 24 random vacancies, each with up to three of its nearest like atoms. 22 stayed open at both ends of a hop with a barrier, and each took its easiest such hop. r²SCAN ran 12 of them for the host's own atom, and these are among those that it confirmed. So they aren't a fair sample of all its sites, and probably favour that atom over a guest. A guest starts from that atom's band. The potential also relaxed three bowed paths for it, and r²SCAN ran the lowest that went another way, if that was about as low. Other neighbours' hops, and the vacancy's way back round the guest, weren't tried.", "definitions": "The substitution energy is that of exchanging a host atom for the guest, with both elements as reservoirs. It and the binding count from any lower state to which the host relaxed once its atom was put back (host_settled_by_eV). A vacancy's formation energy is against its own element too. The binding is positive where the guest makes the vacancy cheaper to form. The barrier is the path's top over its start. The activation over the host's own atom is the guest's barrier, less that atom's on the same hop and less the binding. An element's reference is its crystal, relaxed in each functional: rhombohedral Sb; hexagonal close-packed Ti. A rate is (kT/h) exp(−barrier/kT), with that prefactor assumed, for a guest that is already at the start. It ignores the hop back, and so is no rate of diffusion. Neighbours lie within 0.45 Å of the sum of the two covalent radii. Charges and volumes are Bader's, and are null where the program warned of unstable basins at or beside the guest, and for Be, whose charges proved erratic. Moments are Hirshfeld's, and in a host that is otherwise no magnet a small one on the cell alone may be an artefact. atoms_near lists those within 3.6 Å of the guest, by their x, y and z from it in Å. band is at the one k-point, and gives each image's distance of the guest from its start in Å, and its energy in eV. Of the other bands, an unfinished one was usually stopped as too high, so its top is no saddle, and one to no well ends under 0.05 eV below its top. band's_warnings are the program's own codes. estimated_change_at_a_relaxed_volume_eV comes from the pressures and the bulk modulus, and isn't included in any value.", "lab_check": "This sort of host hasn't been checked. In metallic glasses, changes between guests in the main method's mean activation over the host's own atom missed those in measured activation energies of diffusion by 105% of their size.", "known_errors": "Sites differ, and one guest's barriers in one host scatter by a median 60% of their mean. A missed path leaves a barrier too high. Twice as many bowed paths from another seed moved 48 barriers by a mean of 0.000 eV (0.0% of their mean size). Going from the one k-point to the mesh moved 1309 barriers of voids and vacancies by a mean of 0.05 eV (5% of their mean size), and a 3×3×3 mesh then moved 16 voids' barriers by a mean of 0.02 eV (1% of their mean size). VASP's r²SCAN, on the same structures, differed from 23 barriers by a mean of 0.005 eV (0.5% of their mean size). The test of a top's order left 13 voids' barriers unchanged, 12 of them in metallic glasses. Three more, in trial cells of nitrides, gave no comparison, as the repeat found a lower start. No larger cell was tried.", "the_host": {"cells": "3 periodic cells with no surface, chosen from four or five for a low energy and no strong Bragg peak, though so small a cell can be partly ordered or demixed. Learned potentials quenched them from the melt (NEP89, under 1 GPa, at about 100 K/ps; PET-MAD-S 1.6 at about 800 K/ps), with springs to keep hot anions from pairing. The learned PET-MAD-S 1.6 annealed each briefly and kept whichever of 380 or more local disturbances, swaps of unlike atoms among them, lowered it, and r²SCAN relaxed it to about zero stress. Such a glass can still settle further, and a deposited film can be more porous, less pure or crystalline.", "atoms_in_a_cell": {"C": 20, "N": 50, "Ti": 50}, "in_r²SCAN_without_spin": {"density_g_cm3": 4.28, "one_cell's_rough_bulk_modulus_GPa": 150, "states_at_the_Fermi_level_per_eV_and_atom": 0.25, "mean_Bader_charges_e": {"C": -0.75, "N": -1.59, "Ti": 1.89}}}, "over_the_hops": {"on_Ti_sites": {"substitution_energy_eV": {"count": 4, "mean": {"r²SCAN": 6.16, "PBEsol": 5.79, "RPBE": 5.7}, "r²SCAN's_range": [5.53, 6.41], "r²SCAN's_standard_error": 0.21, "methods'_agreement_beyond_0.05_eV": {"on_each_member's_sign": {"agree": 4, "disagree": 0}, "on_each_pair's_order": {"agree": 3, "disagree": 1, "too_close_to_tell": 2}}}, "binding_to_the_vacancy_eV": {"count": 3, "mean": {"r²SCAN": 1.02, "PBEsol": 0.85, "RPBE": 0.97}, "r²SCAN's_range": [-0.14, 1.66], "r²SCAN's_standard_error": 0.58, "methods'_agreement_beyond_0.05_eV": {"on_each_member's_sign": {"agree": 3, "disagree": 0}, "on_each_pair's_order": {"agree": 2, "disagree": 1}}}, "barrier_eV": {"count": 4, "mean": {"r²SCAN": 0.96, "PBEsol": 0.86, "RPBE": 0.86}, "r²SCAN's_range": [1.62], "r²SCAN's_standard_error": 0.22, "methods'_agreement_beyond_0.05_eV": {"on_each_member's_sign": {"agree": 4, "disagree": 0}, "on_each_pair's_order": {"agree": 3, "disagree": 1, "too_close_to_tell": 2}}}, "activation_over_the_host's_own_atom_eV": {"count": 3, "mean": {"r²SCAN": -1.45, "PBEsol": -1.4, "RPBE": -1.43}, "r²SCAN's_range": [-1.73], "r²SCAN's_standard_error": 0.22, "methods'_agreement_beyond_0.05_eV": {"on_each_member's_sign": {"agree": 3, "disagree": 0}, "on_each_pair's_order": {"agree": 2, "disagree": 1}}}}}, "hops": [{"hop": 1, "cell": 1, "between_sites_of": "Ti", "doubts": ["Some of these results are doubtful; see the notes after them."], "barrier_eV": {"r²SCAN": 1.62, "PBEsol": 1.36, "RPBE": 1.42}, "end_over_start_eV": {"r²SCAN": 0.6, "PBEsol": 0.36, "RPBE": 0.58}, "substitution_energy_eV": {"r²SCAN": 6.3, "PBEsol": 6.04, "RPBE": 5.87}, "binding_to_the_vacancy_eV": {"r²SCAN": 1.54, "PBEsol": 1.44, "RPBE": 1.45}, "activation_over_the_host's_own_atom_eV": {"r²SCAN": -1.62, "PBEsol": -1.73, "RPBE": -1.6}, "barrier_of_the_host's_own_atom_eV": {"r²SCAN": 1.7, "PBEsol": 1.65, "RPBE": 1.57}, "vacancy's_formation_energy_with_no_guest_eV": {"r²SCAN": 4.59, "PBEsol": 5.22, "RPBE": 3.99}, "log10_of_the_hop's_rate_per_s": {"100 °C": {"r²SCAN": -9.0, "PBEsol": -5.4, "RPBE": -6.3, "spread": 3.6}, "400 °C": {"r²SCAN": 1.0, "PBEsol": 3.0, "RPBE": 2.5, "spread": 2.0}}, "in_r²SCAN": {"with_no_vacancy": {"distance_from_the_site_Å": 0.2, "neighbours": {"C": {"count": 1, "shortest_Å": 2.23, "mean_Å": 2.23}, "N": {"count": 3, "shortest_Å": 2.05, "mean_Å": 2.15}, "Ti": {"count": 5, "shortest_Å": 2.68, "mean_Å": 2.89}}, "charge_e": 1.62, "volume_Å³": 15.6, "moment_μB": 0.0, "cell's_moment_μB": 0.5}, "at_the_start": {"neighbours": {"C": {"count": 1, "shortest_Å": 2.08, "mean_Å": 2.08}, "N": {"count": 2, "shortest_Å": 2.03, "mean_Å": 2.05}, "Ti": {"count": 5, "shortest_Å": 2.85, "mean_Å": 3.13}}, "charge_e": 1.62, "volume_Å³": 17.0, "moment_μB": 0.0, "atoms_near": "N -1.19 1.26 1.07; N 2.00 0.46 0.26; C -0.21 -1.44 1.49; N -2.24 0.57 -1.45; Ti -1.06 -0.39 -2.62; N -0.97 -2.32 -1.50; Ti -0.11 -2.96 0.28; N 0.54 0.60 -2.88; Ti 2.23 2.30 0.37; Ti -2.84 1.66 -0.01; Ti 3.15 -1.04 -0.12; N 1.98 -2.67 -0.20; N 0.81 3.07 -1.05; Ti -0.76 3.13 1.28"}, "at_the_top": {"neighbours": {"C": {"count": 1, "shortest_Å": 1.98, "mean_Å": 1.98}, "N": {"count": 2, "shortest_Å": 2.06, "mean_Å": 2.14}, "Ti": {"count": 5, "shortest_Å": 2.73, "mean_Å": 3.21}}, "charge_e": 1.57, "volume_Å³": 18.7, "moment_μB": 0.0, "cell's_moment_μB": 0.4}, "moving_most_across_the_top": "the guest", "at_the_end": {"neighbours": {"C": {"count": 2, "shortest_Å": 2.07, "mean_Å": 2.26}, "N": {"count": 4, "shortest_Å": 2.09, "mean_Å": 2.21}, "Ti": {"count": 6, "shortest_Å": 2.98, "mean_Å": 3.19}}, "charge_e": 2.1, "volume_Å³": 13.0, "moment_μB": 0.0}, "jump_Å": 1.96, "neighbours_left_behind": 3, "other_atoms_that_moved_over_1_Å": [], "band": [[0.0, 0.0], [0.1, 0.16], [0.5, 0.81], [1.2, 1.63], [1.6, 1.13], [1.9, 0.65], [2.0, 0.6]], "moved_with_spin": false, "rise_in_the_cell's_pressure_from_start_to_top_GPa": 0.12, "estimated_change_at_a_relaxed_volume_eV": {"barrier": -0.02}}, "notes_on_the_results": {"doubts": ["At the start, a host atom lies over 1 Å from its place in the hop of the host's own atom.", "At the end, a host atom lies over 1 Å from its place in the hop of the host's own atom."]}}, {"hop": 2, "cell": 2, "between_sites_of": "Ti", "barrier_eV": {"PBEsol": 0.77, "RPBE": 0.46}, "end_over_start_eV": {"r²SCAN": 0.16, "PBEsol": 0.22, "RPBE": -0.13}, "substitution_energy_eV": {"r²SCAN": 5.53, "PBEsol": 5.12, "RPBE": 5.1}, "binding_to_the_vacancy_eV": {"r²SCAN": -0.14, "PBEsol": -0.18, "RPBE": -0.11}, "activation_over_the_host's_own_atom_eV": {"PBEsol": -0.88, "RPBE": -1.1}, "barrier_of_the_host's_own_atom_eV": {"PBEsol": 1.84, "RPBE": 1.67}, "vacancy's_formation_energy_with_no_guest_eV": {"r²SCAN": 3.32, "PBEsol": 3.8, "RPBE": 2.87}, "log10_of_the_hop's_rate_per_s": {"100 °C": {"r²SCAN": 3.8, "PBEsol": 2.5, "RPBE": 6.6, "spread": 4.1}, "400 °C": {"r²SCAN": 8.1, "PBEsol": 7.4, "RPBE": 9.7, "spread": 2.3}}, "in_r²SCAN": {"with_no_vacancy": {"distance_from_the_site_Å": 0.4, "neighbours": {"C": {"count": 1, "shortest_Å": 2.17, "mean_Å": 2.17}, "N": {"count": 4, "shortest_Å": 2.02, "mean_Å": 2.25}, "Ti": {"count": 6, "shortest_Å": 2.86, "mean_Å": 3.2}}, "charge_e": 1.74, "volume_Å³": 14.4, "moment_μB": 0.0, "cell's_moment_μB": 0.8}, "at_the_start": {"neighbours": {"C": {"count": 1, "shortest_Å": 2.24, "mean_Å": 2.24}, "N": {"count": 4, "shortest_Å": 2.08, "mean_Å": 2.14}, "Ti": {"count": 6, "shortest_Å": 3.02, "mean_Å": 3.19}}, "charge_e": 1.96, "volume_Å³": 14.3, "moment_μB": 0.0, "cell's_moment_μB": 1.0, "atoms_near": "N -0.75 -1.71 -0.91; N 1.71 -0.70 1.02; N 1.10 0.51 -1.79; N -1.47 -0.56 1.56; C -1.78 0.88 -1.04; N 1.13 2.60 0.05; Ti -0.43 0.41 -2.96; Ti -2.37 -1.92 0.35; C -2.08 2.14 -0.94; Ti 2.54 1.67 -0.96; Ti 0.79 -1.85 2.51; Ti -2.89 0.71 1.26; N 1.89 -2.43 -1.38; Ti 3.12 -1.36 -0.28; Ti -0.46 3.35 0.70; N -0.18 -3.25 1.20; N -1.78 2.27 1.95"}, "at_the_top": {"neighbours": {"C": {"count": 1, "shortest_Å": 2.27, "mean_Å": 2.27}, "N": {"count": 3, "shortest_Å": 2.1, "mean_Å": 2.22}, "Ti": {"count": 8, "shortest_Å": 2.94, "mean_Å": 3.18}}, "charge_e": 1.6, "volume_Å³": 16.2, "moment_μB": 0.0, "atoms_near": "N -1.47 -1.03 1.09; N 1.67 -1.22 0.59; C -1.79 0.36 -1.35; N 1.35 -0.24 -1.97; N 1.18 2.25 -0.56; N -0.84 -2.17 -1.59; N -1.82 1.79 1.41; Ti -0.43 -0.47 -2.87; Ti -0.46 2.94 0.13; Ti -3.02 0.23 0.66; C -2.26 1.62 -1.46; Ti 0.77 -2.34 2.03; Ti 2.55 1.29 -1.54; Ti -1.92 -2.65 0.16; Ti 2.87 -0.04 1.59; Ti 2.86 -1.63 -0.99; N 0.64 -0.95 3.28"}, "moving_most_across_the_top": "the guest", "at_the_end": {"neighbours": {"N": {"count": 4, "shortest_Å": 2.08, "mean_Å": 2.19}, "Ti": {"count": 6, "shortest_Å": 2.92, "mean_Å": 3.16}}, "charge_e": 1.72, "volume_Å³": 15.6, "moment_μB": 0.0}, "jump_Å": 1.8, "neighbours_left_behind": 7, "other_atoms_that_moved_over_1_Å": [], "band": [[0.0, 0.0], [0.1, 0.07], [0.1, 0.03], [0.1, 0.21], [0.3, 0.48], [0.7, 0.64], [1.1, 0.62], [1.3, 0.57], [1.7, 0.07], [1.7, 0.03], [1.8, 0.06]], "band's_warnings": ["neb_end_point"], "moved_with_spin": false, "rise_in_the_cell's_pressure_from_start_to_top_GPa": 0.81, "estimated_change_at_a_relaxed_volume_eV": {"barrier": -0.08}}}, {"hop": 3, "cell": 2, "between_sites_of": "Ti", "barrier_eV": {"r²SCAN": 0.74, "PBEsol": 0.58, "RPBE": 0.79}, "end_over_start_eV": {"r²SCAN": 0.48, "PBEsol": 0.37, "RPBE": 0.58}, "substitution_energy_eV": {"r²SCAN": 6.4, "PBEsol": 5.92, "RPBE": 5.92}, "binding_to_the_vacancy_eV": {"r²SCAN": 1.66, "PBEsol": 1.31, "RPBE": 1.56}, "activation_over_the_host's_own_atom_eV": {"r²SCAN": -1.73, "PBEsol": -1.59, "RPBE": -1.6}, "barrier_of_the_host's_own_atom_eV": {"r²SCAN": 0.81, "PBEsol": 0.87, "RPBE": 0.83}, "vacancy's_formation_energy_with_no_guest_eV": {"r²SCAN": 4.2, "PBEsol": 4.57, "RPBE": 3.5}, "log10_of_the_hop's_rate_per_s": {"100 °C": {"r²SCAN": 2.9, "PBEsol": 5.0, "RPBE": 2.2, "spread": 2.8}, "400 °C": {"r²SCAN": 7.6, "PBEsol": 8.8, "RPBE": 7.2, "spread": 1.6}}, "in_r²SCAN": {"with_no_vacancy": {"distance_from_the_site_Å": 0.5, "neighbours": {"C": {"count": 1, "shortest_Å": 2.4, "mean_Å": 2.4}, "N": {"count": 2, "shortest_Å": 2.15, "mean_Å": 2.17}, "Ti": {"count": 9, "shortest_Å": 2.6, "mean_Å": 2.98}}, "charge_e": 0.76, "volume_Å³": 17.3, "moment_μB": 0.0}, "at_the_start": {"neighbours": {"C": {"count": 1, "shortest_Å": 2.59, "mean_Å": 2.59}, "N": {"count": 2, "shortest_Å": 2.12, "mean_Å": 2.13}, "Ti": {"count": 6, "shortest_Å": 2.82, "mean_Å": 2.97}}, "charge_e": 0.71, "volume_Å³": 20.4, "moment_μB": 0.0, "atoms_near": "N -1.79 1.12 -0.15; N 0.51 1.38 1.56; C 1.91 -1.26 -1.20; Ti 1.19 0.22 -2.55; Ti -0.48 0.02 2.78; N 0.63 -1.72 2.17; Ti -1.78 0.69 -2.16; N -2.24 -1.28 -1.48; Ti -1.10 2.52 1.21; N -1.59 -2.27 1.20; Ti 0.36 -2.96 0.57; N 2.36 -1.91 -0.29; C -1.96 -1.36 2.13; Ti -3.02 0.30 1.19; N -0.02 1.98 -2.70; Ti -0.81 -2.18 -2.61; Ti 2.33 2.18 1.51; N -0.63 -0.38 -3.45; N -2.13 1.46 2.48"}, "at_the_top": {"neighbours": {"C": {"count": 1, "shortest_Å": 2.43, "mean_Å": 2.43}, "N": {"count": 3, "shortest_Å": 2.06, "mean_Å": 2.24}, "Ti": {"count": 5, "shortest_Å": 2.82, "mean_Å": 3.02}}, "charge_e": 1.29, "volume_Å³": 18.5, "moment_μB": 0.0, "atoms_near": "N -0.14 -1.37 1.52; N -0.33 1.44 1.55; C 0.21 -1.80 -1.62; N 1.22 -2.03 -0.82; N -2.42 0.87 -0.32; Ti 0.32 0.08 -2.80; N 2.73 1.07 0.26; Ti -1.44 0.04 2.58; Ti 1.49 2.23 1.28; Ti -0.57 -3.06 0.05; Ti -1.91 2.41 0.95; N -2.39 -2.27 0.84; N 1.72 1.50 -2.53; N -0.89 1.72 -2.86; Ti -2.59 0.56 -2.30; Ti 0.37 2.94 -1.99"}, "moving_most_across_the_top": "the guest", "at_the_end": {"neighbours": {"C": {"count": 1, "shortest_Å": 2.49, "mean_Å": 2.49}, "N": {"count": 4, "shortest_Å": 2.08, "mean_Å": 2.19}, "Ti": {"count": 4, "shortest_Å": 2.82, "mean_Å": 3.01}}, "charge_e": 1.47, "volume_Å³": 17.7, "moment_μB": 0.0}, "jump_Å": 1.53, "neighbours_left_behind": 4, "other_atoms_that_moved_over_1_Å": ["C 1.0"], "band": [[0.0, 0.0], [0.2, 0.16], [0.4, 0.31], [0.6, 0.38], [0.7, 0.57], [0.9, 0.75], [1.4, 0.55], [1.5, 0.49]], "moved_with_spin": false, "rise_in_the_cell's_pressure_from_start_to_top_GPa": -0.63, "estimated_change_at_a_relaxed_volume_eV": {"barrier": 0.06}}}, {"hop": 4, "cell": 3, "between_sites_of": "Ti", "no_binding": "The guest's places with and without the vacancy are 2.5 Å apart, so the difference between two sites would count as binding.", "doubts": ["At the start, the guest lies over 1 Å from its place in the hop of the host's own atom.", "Some of these results are doubtful; see the notes after them."], "barrier_eV": {"r²SCAN": 0.8, "PBEsol": 0.74, "RPBE": 0.77}, "end_over_start_eV": {"r²SCAN": 0.35, "PBEsol": 0.29, "RPBE": 0.33}, "substitution_energy_eV": {"r²SCAN": 6.41, "PBEsol": 6.1, "RPBE": 5.89}, "barrier_of_the_host's_own_atom_eV": {"r²SCAN": 1.29, "PBEsol": 1.15, "RPBE": 1.25}, "vacancy's_formation_energy_with_no_guest_eV": {"r²SCAN": 3.02, "PBEsol": 3.43, "RPBE": 2.49}, "log10_of_the_hop's_rate_per_s": {"100 °C": {"r²SCAN": 2.1, "PBEsol": 2.9, "RPBE": 2.5, "spread": 0.8}, "400 °C": {"r²SCAN": 7.2, "PBEsol": 7.6, "RPBE": 7.4, "spread": 0.4}}, "in_r²SCAN": {"with_no_vacancy": {"distance_from_the_site_Å": 0.9, "neighbours": {"C": {"count": 2, "shortest_Å": 2.15, "mean_Å": 2.17}, "N": {"count": 2, "shortest_Å": 2.03, "mean_Å": 2.1}, "Ti": {"count": 6, "shortest_Å": 2.75, "mean_Å": 3.02}}, "charge_e": 1.51, "volume_Å³": 14.8, "moment_μB": 0.0}, "at_the_start": {"neighbours": {"C": {"count": 1, "shortest_Å": 2.26, "mean_Å": 2.26}, "N": {"count": 1, "shortest_Å": 2.02, "mean_Å": 2.02}, "Ti": {"count": 5, "shortest_Å": 2.75, "mean_Å": 2.99}}, "charge_e": 0.69, "volume_Å³": 21.6, "moment_μB": 0.0, "cell's_moment_μB": 0.8}, "at_the_top": {"neighbours": {"N": {"count": 3, "shortest_Å": 2.0, "mean_Å": 2.22}, "Ti": {"count": 8, "shortest_Å": 2.91, "mean_Å": 3.14}}, "charge_e": 0.98, "volume_Å³": 20.4, "moment_μB": 0.0, "cell's_moment_μB": 0.1, "atoms_near": "N -0.12 1.59 1.20; N 0.93 1.32 -1.53; N 0.90 -2.27 -0.04; N -0.60 -1.06 -2.32; N 0.64 -0.98 2.58; Ti 2.13 -1.45 1.35; Ti 0.62 2.94 -0.20; Ti 1.34 -0.24 -2.80; Ti -2.50 -0.88 -1.66; Ti 2.91 1.04 -0.61; C -2.05 -2.00 1.33; Ti -0.34 -2.92 -1.21; C -2.60 -1.95 0.10; Ti -1.93 2.10 1.70; Ti -0.23 -2.80 1.80; N 2.35 2.21 1.10; C -0.03 -0.51 3.56"}, "moving_most_across_the_top": "C, 3.3 Å from the guest", "at_the_end": {"neighbours": {"N": {"count": 3, "shortest_Å": 2.0, "mean_Å": 2.22}, "Ti": {"count": 8, "shortest_Å": 2.93, "mean_Å": 3.12}}, "charge_e": 1.05, "volume_Å³": 19.4, "moment_μB": 0.0, "cell's_moment_μB": 0.1}, "jump_Å": 1.12, "neighbours_left_behind": 2, "other_atoms_that_moved_over_1_Å": ["C 1.1"], "band": [[0.0, 0.0], [0.2, 0.07], [0.7, 0.12], [0.9, 0.22], [0.9, 0.29], [1.0, 0.33], [1.0, 0.42], [1.1, 0.77], [1.1, 0.46], [1.1, 0.29], [1.1, 0.31]], "band's_warnings": ["neb_end_point"], "other_bands'_tops_eV": ["1.07 (unfinished)"], "moved_with_spin": false, "rise_in_the_cell's_pressure_from_start_to_top_GPa": -0.1, "estimated_change_at_a_relaxed_volume_eV": {"barrier": 0.01}}, "notes_on_the_results": {"doubts": ["The motion across the top is chiefly that of other atoms, so the barrier of the hopping atom's own step may differ.", "At the end, a host atom lies over 1 Å from its place in the hop of the host's own atom."]}}], "run_times": ["r²SCAN relaxations and elastic bands in our DFT code, for a hop into a vacancy, 4 runs (119 atoms): 29 to 48 s each on one H200.", "searches for lower electronic states, and single points in r²SCAN, PBEsol and RPBE, in our DFT code, 7 runs (119 to 120 atoms): 31 to 98 s each on one H200.", "a search for paths on the learned potential PET-MAD-S 1.6, 4 runs (119 atoms): 577 to 774 s each on 4 vCPUs (AMD EPYC).", "r²SCAN relaxations and elastic bands in our DFT code, for a hop into a vacancy, 4 runs (119 atoms): 36 to 122 s each on one H100.", "searches for lower electronic states, and single points in r²SCAN, PBEsol and RPBE, in our DFT code, 8 runs (119 to 120 atoms): 28 to 104 s each on one H100.", "r²SCAN relaxations in our DFT code, of a guest on the host's site, 4 runs (120 atoms): 201 to 367 s each on 8 vCPUs (AMD EPYC, Intel Xeon).", "r²SCAN relaxation of an element's crystal in our DFT code, 2 runs (2 atoms): 12 to 18 s each on 8 vCPUs (AMD EPYC).", "PBEsol relaxation of an element's crystal in our DFT code, 2 runs (2 atoms): 8 to 12 s each on 8 vCPUs (AMD EPYC).", "RPBE relaxation of an element's crystal in our DFT code, 2 runs (2 atoms): 8 to 16 s each on 8 vCPUs (AMD EPYC)."]}